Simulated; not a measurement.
{"formula": "SrPd3Te", "space_group": "I4mm", "property": "Bader charges", "method": {"name": "r²SCAN, with Bader's analysis of the density", "program": "our DFT code", "known_error": "In our tests on over 100 crystals, our DFT code's and VASP's mean charges of an element differed by 0.01 e in the median, and by about 0.3 e at most, in perchlorates, where our DFT code's match a calculation with all the electrons."}, "notes": ["Sites are numbered by element in the order of the structure's list, and are given only where an element's atoms differ by 0.05 e or more.", "A Bader charge is not an oxidation state: in a salt it's usually smaller, and in an alloy it also counts how the atoms share the space.", "Our own script averages the atoms' charges, and gives any maximum of the density on a bond between two like atoms of a non-metal or metalloid to those atoms.", "Electrons between the atoms, as in an electride, count as an atom's unless the density has a maximum there.", "The values leave out spin–orbit coupling."], "structure": {"cell": {"a": 4.446, "c": 10.999}, "sites": [["Sr", "2a", 0, 0, 0], ["Pd", "2a", 0, 0, 0.4071], ["Pd", "4b", 0, 0.5, 0.2631], ["Te", "2a", 0, 0, 0.6389]], "relaxed_in": "r²SCAN", "starting_structure": "a calculated one from the Alexandria database"}, "values": {"mean_charges_e": {"Sr": 1.45, "Pd": -0.43, "Te": -0.16}, "charges_of_unlike_sites_e": {"Pd1": -0.56, "Pd2": -0.36}, "mean_basin_volumes_Å3": {"Sr": 18.9, "Pd": 21.4, "Te": 25.7}}, "ground_state": {"method": "r²SCAN", "program": "our DFT code", "energy_above_hull_meV_per_atom": 175, "magnetic_order": "none"}, "run_times": {"this_property": ["Our DFT code, r²SCAN single point with Bader charges (5 atoms, 864 k-points): 43 s on 4 vCPUs (Intel Xeon)."]}}